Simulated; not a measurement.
{"material": "amorphous HfO₂ on InP", "family": "amorphous oxides melted in DFT on cubic channels", "design": {"channel": "InP", "host": "Hf", "guest": null, "share": 0.1, "nitrogen": 0}, "what": "one periodic stack of amorphous HfO₂ and InP(001), with two interfaces", "formula": "Hf46In48O104P40", "method": "A stack is periodic, with two abrupt interfaces on InP(001), and has no native oxide, interlayer, hydrogen or fixed charge. Both of the channel's faces end in In. The insulator has just enough extra anions to take the electrons of the faces' cut bonds. The insulator was first melted and quenched between the faces by the learned potential PET-MAD. It was melted again by Langevin dynamics in r²SCAN (420 eV, Γ point, steps of 3 fs, every mass set to 25 u), for 3.6 ps at 4500 K, and cooled over 8.1 ps. The channel was held as the potential had left it, and its outer three planes were freed below 1100 K. Then r²SCAN relaxed it for up to about eight steps at one k-point, with the channel's inner planes held, and lined up the two sides by the potentials at their atoms. The insulator's edges are medians over 6 cells of the glass alone, which PET-MAD quenched and r²SCAN relaxed. They are from PBE0 with 1/ε∞ of exact exchange, in one snapshot of PET-MAD's zero-point and 300 K vibrations. The channel's edges are HSE06's at r²SCAN's lattice, with the valence edge raised as spin–orbit coupling raises r²SCAN's. The code is our DFT code, but for the channel's lattice and spin–orbit shift and the glass's ε∞, which are VASP's.", "check_against_measurements": {"summary": "This method failed its check, on eight pairs whose measured values were already known, all by internal photoemission in one group. The insulator's conduction edge over the channel's valence edge was 0.46 eV off about its mean miss (root mean square), where 0.35 was asked. The same stacks gave about 0.6 without the DFT melt, and one value for every pair would give 0.22. The edge lay 0.4 eV too low on silicon, on average, with ZrO₂'s 0.9 eV too low, and 0.4 eV too high on Ge and GaAs. Barriers for holes weren't scored. The channel's gap, which the barrier for electrons subtracts, is unchecked, as are the density, the permittivity and the bonds.", "properties": {}}, "caveats": ["The channel's faces keep much of the shape that the potential gave them. In trials, about three quarters of silicon's bonds to the insulator outlasted the DFT melt, and a third of Ge's and GaAs's. A silica-rich glass may melt only in part, as half or more of a silica layer's bonds outlasted it too.", "A stack has a gap if r²SCAN gives it over 0.3 eV at its one k-point. The others are averaged in, and the mean is unsound if they are the majority.", "By our own rule, a cell is partly crystallised if its cations' strongest Bragg peak is over half a perfect crystal's. Glassy ones have 0.15 to 0.4 of it, and some lie between.", "The hybrid's gaps of these glasses can miss those of real films by about 2 eV either way. Silica's is 9.9 eV against a measured 8.9 (Afanas'ev and Stesmans, 2000)."], "this_stack": {"electron_barrier_ev": 2.61, "hole_barrier_ev": 2.293, "r2scan_gap_at_one_k_point_ev": 1.815}, "mean_of_all_stacks": {"electron_barrier_ev": 2.602, "hole_barrier_ev": 2.302, "percent_with_a_gap": 100.0}, "partly_crystallised": false, "strongest_bragg_peak_of_the_cations": 0.23, "mean_atom_of_the_channel_faces": {"bonds_to_insulator_anions": 2.5, "bonds_to_insulator_cations": 0.25, "bonds_along_the_face": 0.0, "share_with_under_four_bonds": 0.0}, "largest_force_left_ev_angstrom": 0.112, "without_the_dft_melt": {"electron_barrier_ev": 2.654, "hole_barrier_ev": 2.25}, "share_of_face_bonds_that_outlasted_the_dft_melt": 0.27, "share_of_insulator_bonds_that_outlasted_it": 0.13, "oxygen_oxygen_bonds": 0, "structure_from_learned_potential": {"lattice_angstrom": [[11.81, 0.0, 0.0], [0.0, 11.81, 0.0], [0.0, 0.0, 31.292]], "sites_fractional": [["In", 0.0048, 0.0081, 0.4777], ["In", 0.2484, 0.2831, 0.4772], ["In", 0.0083, 0.5065, 0.4778], ["In", 0.26, 0.7563, 0.4774], ["In", 0.4683, 0.9969, 0.4659], ["In", 0.7071, 0.2188, 0.4694], ["In", 0.5069, 0.5059, 0.4649], ["In", 0.7574, 0.7717, 0.4772], ["P", 0.1207, 0.3857, 0.4251], ["P", 0.3591, 0.1414, 0.4249], ["P", 0.1281, 0.8784, 0.4302], ["P", 0.3707, 0.6301, 0.4246], ["P", 0.6256, 0.3715, 0.4216], ["P", 0.873, 0.127, 0.4297], ["P", 0.6248, 0.8806, 0.4263], ["P", 0.875, 0.629, 0.4315], ["In", 0.9984, 0.2515, 0.3795], ["In", 0.2474, 0.0013, 0.3784], ["In", 0.0014, 0.7505, 0.3808], ["In", 0.2502, 0.5025, 0.3772], ["In", 0.4958, 0.2476, 0.3764], ["In", 0.7519, 1.0, 0.3786], ["In", 0.5029, 0.7531, 0.3787], ["In", 0.7559, 0.5043, 0.3789], ["P", 0.125, 0.125, 0.3302], ["P", 0.375, 0.375, 0.3302], ["P", 0.125, 0.625, 0.3302], ["P", 0.375, 0.875, 0.3302], ["P", 0.625, 0.125, 0.3302], ["P", 0.875, 0.375, 0.3302], ["P", 0.625, 0.625, 0.3302], ["P", 0.875, 0.875, 0.3302], ["In", 0.0, 0.0, 0.2831], ["In", 0.25, 0.25, 0.2831], ["In", 0.0, 0.5, 0.2831], ["In", 0.25, 0.75, 0.2831], ["In", 0.5, 0.0, 0.2831], ["In", 0.75, 0.25, 0.2831], ["In", 0.5, 0.5, 0.2831], ["In", 0.75, 0.75, 0.2831], ["P", 0.125, 0.375, 0.2359], ["P", 0.375, 0.125, 0.2359], ["P", 0.125, 0.875, 0.2359], ["P", 0.375, 0.625, 0.2359], ["P", 0.625, 0.375, 0.2359], ["P", 0.875, 0.125, 0.2359], ["P", 0.625, 0.875, 0.2359], ["P", 0.875, 0.625, 0.2359], ["In", 0.0, 0.25, 0.1887], ["In", 0.25, 0.0, 0.1887], ["In", 0.0, 0.75, 0.1887], ["In", 0.25, 0.5, 0.1887], ["In", 0.5, 0.25, 0.1887], ["In", 0.75, 0.0, 0.1887], ["In", 0.5, 0.75, 0.1887], ["In", 0.75, 0.5, 0.1887], ["P", 0.125, 0.125, 0.1415], ["P", 0.375, 0.375, 0.1415], ["P", 0.125, 0.625, 0.1415], ["P", 0.375, 0.875, 0.1415], ["P", 0.625, 0.125, 0.1415], ["P", 0.875, 0.375, 0.1415], ["P", 0.625, 0.625, 0.1415], ["P", 0.875, 0.875, 0.1415], ["In", 0.0093, 0.9921, 0.0966], ["In", 0.2563, 0.2466, 0.0951], ["In", 0.0072, 0.4948, 0.0923], ["In", 0.255, 0.741, 0.0944], ["In", 0.507, 0.992, 0.0973], ["In", 0.7579, 0.2461, 0.0919], ["In", 0.513, 0.4875, 0.093], ["In", 0.7618, 0.7357, 0.0945], ["P", 0.1467, 0.3788, 0.0459], ["P", 0.3877, 0.1191, 0.0524], ["P", 0.1279, 0.8666, 0.0481], ["P", 0.3811, 0.6103, 0.048], ["P", 0.6323, 0.363, 0.0391], ["P", 0.9058, 0.1271, 0.0495], ["P", 0.6322, 0.8632, 0.052], ["P", 0.8817, 0.6146, 0.0409], ["In", 0.0491, 0.241, 0.9958], ["In", 0.2669, 0.9892, 0.0078], ["In", 0.0002, 0.7581, 0.9963], ["In", 0.2969, 0.4673, 0.9934], ["In", 0.5211, 0.2033, 0.9942], ["In", 0.7679, 0.9932, 0.0164], ["In", 0.4971, 0.746, 0.0066], ["In", 0.7894, 0.4608, 0.9922], ["O", 0.379, 0.3196, 0.9733], ["O", 0.8081, 0.4753, 0.7181], ["Hf", 0.9229, 0.5832, 0.8737], ["Hf", 0.8359, 0.0407, 0.6701], ["Hf", 0.7615, 0.3523, 0.5822], ["O", 0.3675, 0.5966, 0.678], ["O", 0.405, 0.8304, 0.6292], ["Hf", 0.4503, 0.9955, 0.6429], ["O", 0.7914, 0.533, 0.9262], ["Hf", 0.8992, 0.8689, 0.5652], ["Hf", 0.6685, 0.9598, 0.8544], ["O", 0.3292, 0.6025, 0.7656], ["O", 0.1269, 0.995, 0.7554], ["O", 0.1366, 0.1489, 0.5006], ["Hf", 0.2915, 0.219, 0.9336], ["O", 0.643, 0.6263, 0.8759], ["O", 0.2564, 0.4171, 0.7083], ["O", 0.2231, 0.869, 0.7039], ["O", 0.0078, 0.7534, 0.5839], ["Hf", 0.1991, 0.6361, 0.9077], ["O", 0.0474, 0.4019, 0.6842], ["Hf", 0.0825, 0.3338, 0.882], ["Hf", 0.5919, 0.0036, 0.7306], ["O", 0.9642, 0.1668, 0.6703], ["O", 0.3609, 0.7646, 0.8999], ["O", 0.6867, 0.0992, 0.8153], ["Hf", 0.3771, 0.3933, 0.8392], ["O", 0.8203, 0.498, 0.8356], ["Hf", 0.1016, 0.1285, 0.8095], ["O", 0.3294, 0.0178, 0.5255], ["O", 0.548, 0.5782, 0.7366], ["O", 0.2918, 0.0622, 0.8915], ["O", 0.1022, 0.6712, 0.9555], ["O", 0.451, 0.2228, 0.8414], ["O", 0.7739, 0.9812, 0.7276], ["O", 0.7297, 0.6684, 0.7724], ["O", 0.4096, 0.2581, 0.5702], ["O", 0.84, 0.9634, 0.6138], ["O", 0.5132, 0.4563, 0.8744], ["O", 0.1748, 0.1209, 0.9693], ["O", 0.0416, 0.9734, 0.5474], ["Hf", 0.6072, 0.2392, 0.6701], ["O", 0.914, 0.7195, 0.7313], ["Hf", 0.0654, 0.3593, 0.5718], ["O", 0.7261, 0.3895, 0.6489], ["O", 0.85, 0.9179, 0.8548], ["O", 0.6935, 0.1277, 0.9789], ["Hf", 0.5498, 0.1655, 0.5583], ["O", 0.1056, 0.1662, 0.878], ["O", 0.4744, 0.6995, 0.8291], ["Hf", 0.5589, 0.7203, 0.7729], ["O", 0.6917, 0.2728, 0.5319], ["O", 0.6187, 0.0385, 0.6671], ["Hf", 0.4405, 0.6567, 0.6206], ["O", 0.948, 0.6749, 0.8212], ["O", 0.1419, 0.6484, 0.6875], ["O", 0.8764, 0.7275, 0.9007], ["O", 0.156, 0.7383, 0.8579], ["Hf", 0.7928, 0.8302, 0.7601], ["O", 0.202, 0.3832, 0.5349], ["O", 0.5599, 0.6754, 0.9499], ["O", 0.7665, 0.0903, 0.8922], ["O", 0.6225, 0.832, 0.7292], ["O", 0.1032, 0.3088, 0.8183], ["Hf", 0.4042, 0.4649, 0.7381], ["O", 0.274, 0.1088, 0.7918], ["O", 0.4235, 0.8396, 0.4939], ["O", 0.2326, 0.152, 0.6821], ["Hf", 0.3865, 0.9275, 0.9239], ["O", 0.1458, 0.2026, 0.5896], ["O", 0.8742, 0.898, 0.5011], ["Hf", 0.2986, 0.7262, 0.8166], ["O", 0.4275, 0.9891, 0.7074], ["O", 0.0213, 0.4891, 0.7688], ["Hf", 0.1336, 0.3749, 0.7554], ["Hf", 0.3991, 0.8776, 0.5559], ["O", 0.6933, 0.3262, 0.921], ["Hf", 0.7154, 0.703, 0.923], ["Hf", 0.5715, 0.2268, 0.795], ["Hf", 0.1171, 0.02, 0.9117], ["O", 0.741, 0.5083, 0.5719], ["O", 0.7724, 0.2023, 0.6847], ["O", 0.5098, 0.7437, 0.5683], ["Hf", 0.6502, 0.5146, 0.6881], ["O", 0.9461, 0.0824, 0.9406], ["O", 0.6484, 0.2254, 0.6059], ["Hf", 0.1808, 0.5008, 0.6579], ["O", 0.6933, 0.8707, 0.9125], ["Hf", 0.8054, 0.2119, 0.9405], ["Hf", 0.8614, 0.9403, 0.9197], ["Hf", 0.89, 0.3328, 0.674], ["Hf", 0.8187, 0.1916, 0.8413], ["O", 0.3011, 0.0389, 0.6082], ["Hf", 0.3585, 0.424, 0.5627], ["O", 0.2876, 0.3945, 0.7854], ["O", 0.2255, 0.918, 0.9455], ["O", 0.1005, 0.9771, 0.8449], ["O", 0.9077, 0.2892, 0.8855], ["O", 0.5323, 0.3908, 0.6924], ["Hf", 0.879, 0.5744, 0.7675], ["O", 0.2503, 0.7884, 0.5485], ["O", 0.4971, 0.3816, 0.785], ["O", 0.0811, 0.5104, 0.601], ["O", 0.8525, 0.8593, 0.9784], ["O", 0.9556, 0.3974, 0.5274], ["O", 0.4907, 0.5252, 0.5769], ["O", 0.6674, 0.8515, 0.8072], ["O", 0.3975, 0.4027, 0.5002], ["Hf", 0.1828, 0.0646, 0.5526], ["O", 0.5048, 0.9715, 0.8751], ["O", 0.8905, 0.3199, 0.9785], ["Hf", 0.0029, 0.8368, 0.8433], ["O", 0.577, 0.1125, 0.4979], ["O", 0.4012, 0.7998, 0.7543], ["Hf", 0.4645, 0.6256, 0.8908], ["O", 0.1238, 0.6234, 0.5072], ["O", 0.0758, 0.5139, 0.8865], ["O", 0.2738, 0.3247, 0.8817], ["O", 0.5998, 0.6222, 0.6439], ["O", 0.4224, 0.1075, 0.9504], ["O", 0.0788, 0.2148, 0.7471], ["O", 0.5904, 0.1857, 0.7334], ["O", 0.6235, 0.614, 0.4951], ["O", 0.4937, 0.0422, 0.7852], ["Hf", 0.3068, 0.9559, 0.7539], ["O", 0.952, 0.8788, 0.7817], ["O", 0.9835, 0.9534, 0.691], ["Hf", 0.0906, 0.096, 0.703], ["O", 0.6967, 0.3139, 0.8283], ["Hf", 0.3867, 0.0594, 0.8363], ["O", 0.0173, 0.8825, 0.9104], ["O", 0.2825, 0.5929, 0.5984], ["O", 0.4528, 0.1755, 0.6493], ["O", 0.9145, 0.3246, 0.6101], ["O", 0.139, 0.3229, 0.9441], ["Hf", 0.0553, 0.8332, 0.7316], ["Hf", 0.294, 0.2096, 0.6284], ["O", 0.3212, 0.9014, 0.8178], ["O", 0.3327, 0.5628, 0.9386], ["O", 0.2729, 0.379, 0.6213], ["O", 0.9329, 0.1331, 0.8054], ["Hf", 0.1392, 0.662, 0.5678], ["O", 0.518, 0.0069, 0.5805], ["O", 0.7625, 0.7569, 0.5482], ["Hf", 0.6414, 0.6352, 0.5559], ["Hf", 0.283, 0.7082, 0.7157], ["Hf", 0.6866, 0.4427, 0.8749], ["O", 0.4209, 0.89, 0.9842], ["O", 0.1729, 0.7562, 0.7706], ["O", 0.3174, 0.5667, 0.8555]]}, "structure_after_r2scan_melt": {"lattice_angstrom": [[11.81, 0.0, 0.0], [0.0, 11.81, 0.0], [0.0, 0.0, 31.292]], "sites_fractional": [["In", 0.9972, 0.9982, 0.4809], ["In", 0.2841, 0.2971, 0.4745], ["In", 0.0154, 0.5254, 0.4706], ["In", 0.2584, 0.762, 0.4638], ["In", 0.4769, 0.9969, 0.4708], ["In", 0.7163, 0.2162, 0.4744], ["In", 0.5168, 0.5218, 0.476], ["In", 0.745, 0.7402, 0.4794], ["P", 0.1285, 0.3793, 0.4275], ["P", 0.366, 0.1372, 0.4241], ["P", 0.1234, 0.8893, 0.424], ["P", 0.3793, 0.6204, 0.4232], ["P", 0.6232, 0.3756, 0.4285], ["P", 0.867, 0.1154, 0.4292], ["P", 0.6262, 0.876, 0.429], ["P", 0.8747, 0.6325, 0.4246], ["In", 0.9981, 0.2429, 0.3806], ["In", 0.2509, 0.005, 0.3771], ["In", 0.0034, 0.7569, 0.3784], ["In", 0.2502, 0.5019, 0.377], ["In", 0.5023, 0.2525, 0.3777], ["In", 0.7492, 0.9947, 0.3791], ["In", 0.5065, 0.7543, 0.3779], ["In", 0.7518, 0.4958, 0.3795], ["P", 0.125, 0.125, 0.3302], ["P", 0.375, 0.375, 0.3302], ["P", 0.125, 0.625, 0.3302], ["P", 0.375, 0.875, 0.3302], ["P", 0.625, 0.125, 0.3302], ["P", 0.875, 0.375, 0.3302], ["P", 0.625, 0.625, 0.3302], ["P", 0.875, 0.875, 0.3302], ["In", 0.0, 0.0, 0.2831], ["In", 0.25, 0.25, 0.2831], ["In", 0.0, 0.5, 0.2831], ["In", 0.25, 0.75, 0.2831], ["In", 0.5, 0.0, 0.2831], ["In", 0.75, 0.25, 0.2831], ["In", 0.5, 0.5, 0.2831], ["In", 0.75, 0.75, 0.2831], ["P", 0.125, 0.375, 0.2359], ["P", 0.375, 0.125, 0.2359], ["P", 0.125, 0.875, 0.2359], ["P", 0.375, 0.625, 0.2359], ["P", 0.625, 0.375, 0.2359], ["P", 0.875, 0.125, 0.2359], ["P", 0.625, 0.875, 0.2359], ["P", 0.875, 0.625, 0.2359], ["In", 0.0, 0.25, 0.1887], ["In", 0.25, 0.0, 0.1887], ["In", 0.0, 0.75, 0.1887], ["In", 0.25, 0.5, 0.1887], ["In", 0.5, 0.25, 0.1887], ["In", 0.75, 0.0, 0.1887], ["In", 0.5, 0.75, 0.1887], ["In", 0.75, 0.5, 0.1887], ["P", 0.125, 0.125, 0.1415], ["P", 0.375, 0.375, 0.1415], ["P", 0.125, 0.625, 0.1415], ["P", 0.375, 0.875, 0.1415], ["P", 0.625, 0.125, 0.1415], ["P", 0.875, 0.375, 0.1415], ["P", 0.625, 0.625, 0.1415], ["P", 0.875, 0.875, 0.1415], ["In", 0.9948, 0.003, 0.0942], ["In", 0.2553, 0.2457, 0.0944], ["In", 0.0065, 0.4927, 0.093], ["In", 0.2433, 0.7522, 0.0933], ["In", 0.5088, 0.9883, 0.0947], ["In", 0.7515, 0.2455, 0.0919], ["In", 0.5046, 0.4991, 0.0933], ["In", 0.7534, 0.7426, 0.0949], ["P", 0.1345, 0.3665, 0.0448], ["P", 0.3946, 0.1246, 0.0486], ["P", 0.1178, 0.8789, 0.0449], ["P", 0.3635, 0.6154, 0.0492], ["P", 0.6253, 0.3709, 0.0427], ["P", 0.8657, 0.1078, 0.0411], ["P", 0.619, 0.8484, 0.0473], ["P", 0.8873, 0.628, 0.0458], ["In", 0.996, 0.2474, 0.0033], ["In", 0.2692, 0.996, 0.0065], ["In", 0.9906, 0.7669, 0.9913], ["In", 0.3007, 0.4619, 0.9948], ["In", 0.5285, 0.2213, 0.9923], ["In", 0.7388, 0.9587, 0.9946], ["In", 0.4691, 0.7398, 0.9965], ["In", 0.7712, 0.4947, 0.9987], ["O", 0.4533, 0.5637, 0.9665], ["O", 0.987, 0.5831, 0.777], ["Hf", 0.8977, 0.7322, 0.7615], ["Hf", 0.6386, 0.8589, 0.6511], ["Hf", 0.7861, 0.5055, 0.545], ["O", 0.3939, 0.4176, 0.5069], ["O", 0.1059, 0.6749, 0.4871], ["Hf", 0.0198, 0.1347, 0.6421], ["O", 0.4382, 0.5298, 0.8088], ["Hf", 0.8044, 0.822, 0.5729], ["Hf", 0.3479, 0.9169, 0.8212], ["O", 0.4113, 0.0743, 0.8195], ["O", 0.3643, 0.4678, 0.7014], ["O", 0.39, 0.9653, 0.666], ["Hf", 0.3238, 0.1967, 0.9196], ["O", 0.7912, 0.291, 0.8774], ["O", 0.1645, 0.3502, 0.7547], ["O", 0.4141, 0.8277, 0.4908], ["O", 0.1887, 0.688, 0.6408], ["Hf", 0.382, 0.6334, 0.8604], ["O", 0.4122, 0.8973, 0.8839], ["Hf", 0.9293, 0.3332, 0.9133], ["Hf", 0.2994, 0.9794, 0.724], ["O", 0.9706, 0.8186, 0.5952], ["O", 0.8177, 0.1275, 0.816], ["O", 0.1995, 0.9275, 0.8591], ["Hf", 0.1429, 0.6716, 0.803], ["O", 0.7211, 0.4518, 0.8119], ["Hf", 0.0597, 0.806, 0.6518], ["O", 0.4456, 0.6237, 0.5391], ["O", 0.1763, 0.5931, 0.7465], ["O", 0.5983, 0.3294, 0.9356], ["O", 0.3061, 0.7374, 0.8163], ["O", 0.416, 0.4569, 0.8816], ["O", 0.6623, 0.513, 0.656], ["O", 0.8229, 0.1118, 0.6818], ["O", 0.5767, 0.1857, 0.5998], ["O", 0.8945, 0.1533, 0.6007], ["O", 0.2262, 0.5332, 0.8419], ["O", 0.068, 0.6959, 0.8601], ["O", 0.1795, 0.9026, 0.6178], ["Hf", 0.4612, 0.1219, 0.6532], ["O", 0.9343, 0.9323, 0.8542], ["Hf", 0.9451, 0.2568, 0.5476], ["O", 0.9771, 0.6439, 0.6524], ["O", 0.21, 0.8615, 0.6947], ["O", 0.8368, 0.8337, 0.9528], ["Hf", 0.7301, 0.1245, 0.6231], ["O", 0.3673, 0.2977, 0.9677], ["O", 0.6557, 0.8681, 0.8726], ["Hf", 0.5143, 0.1473, 0.7827], ["O", 0.8525, 0.6691, 0.5398], ["O", 0.3331, 0.8362, 0.5741], ["Hf", 0.8146, 0.5902, 0.6642], ["O", 0.6882, 0.0624, 0.8867], ["O", 0.8893, 0.444, 0.6961], ["O", 0.0987, 0.141, 0.8156], ["O", 0.8255, 0.7092, 0.8731], ["Hf", 0.767, 0.9799, 0.8325], ["O", 0.074, 0.6141, 0.5672], ["O", 0.5794, 0.8199, 0.948], ["O", 0.55, 0.6351, 0.8827], ["O", 0.0057, 0.6544, 0.9384], ["O", 0.0307, 0.2237, 0.9391], ["Hf", 0.3807, 0.4866, 0.5692], ["O", 0.3992, 0.2967, 0.7792], ["O", 0.7428, 0.9549, 0.6048], ["O", 0.0035, 0.2346, 0.6938], ["Hf", 0.5539, 0.9633, 0.9121], ["O", 0.0256, 0.1515, 0.512], ["O", 0.8945, 0.866, 0.5123], ["Hf", 0.3415, 0.3015, 0.7135], ["O", 0.3575, 0.1174, 0.601], ["O", 0.8006, 0.8622, 0.7821], ["Hf", 0.0353, 0.456, 0.736], ["Hf", 0.4826, 0.7809, 0.5477], ["O", 0.0871, 0.8584, 0.9365], ["Hf", 0.6886, 0.7267, 0.9083], ["Hf", 0.545, 0.4914, 0.9245], ["Hf", 0.2511, 0.8677, 0.9189], ["O", 0.573, 0.5142, 0.7344], ["O", 0.1286, 0.9051, 0.5273], ["O", 0.6491, 0.431, 0.5686], ["Hf", 0.5166, 0.5889, 0.6823], ["O", 0.1976, 0.48, 0.9453], ["O", 0.2111, 0.1275, 0.7265], ["Hf", 0.0459, 0.5117, 0.6143], ["O", 0.5779, 0.7514, 0.6979], ["Hf", 0.6351, 0.2178, 0.8876], ["Hf", 0.9588, 0.793, 0.8953], ["Hf", 0.8269, 0.2842, 0.7029], ["Hf", 0.3322, 0.3919, 0.8282], ["O", 0.2595, 0.2608, 0.6596], ["Hf", 0.4526, 0.1794, 0.549], ["O", 0.729, 0.2907, 0.6485], ["O", 0.2811, 0.2721, 0.8665], ["O", 0.2749, 0.6962, 0.9045], ["O", 0.0476, 0.8045, 0.7872], ["O", 0.6271, 0.0057, 0.7888], ["Hf", 0.6001, 0.5532, 0.7918], ["O", 0.6086, 0.7198, 0.7916], ["O", 0.0536, 0.3265, 0.5956], ["O", 0.8723, 0.5007, 0.6027], ["O", 0.7953, 0.647, 0.7229], ["O", 0.7542, 0.7375, 0.6291], ["O", 0.3901, 0.0237, 0.5313], ["O", 0.4749, 0.1367, 0.9077], ["O", 0.4243, 0.3288, 0.5853], ["Hf", 0.2395, 0.9844, 0.5673], ["O", 0.221, 0.9504, 0.781], ["O", 0.8768, 0.3749, 0.9708], ["Hf", 0.0729, 0.9762, 0.8148], ["O", 0.783, 0.2397, 0.5347], ["O", 0.434, 0.1311, 0.7218], ["Hf", 0.7827, 0.2943, 0.804], ["O", 0.6562, 0.806, 0.5374], ["O", 0.6036, 0.034, 0.6569], ["O", 0.0134, 0.4449, 0.8838], ["O", 0.6757, 0.5757, 0.498], ["O", 0.609, 0.0616, 0.9678], ["O", 0.994, 0.9799, 0.6632], ["O", 0.9178, 0.4226, 0.517], ["O", 0.7235, 0.9075, 0.7064], ["O", 0.2285, 0.4548, 0.5925], ["Hf", 0.3255, 0.8174, 0.6406], ["O", 0.9307, 0.3171, 0.7655], ["O", 0.4823, 0.2887, 0.67], ["Hf", 0.6105, 0.853, 0.7548], ["O", 0.7108, 0.2567, 0.748], ["Hf", 0.0784, 0.1954, 0.7572], ["O", 0.2592, 0.0494, 0.9416], ["O", 0.4667, 0.5158, 0.6242], ["O", 0.2808, 0.2294, 0.5349], ["O", 0.3785, 0.6868, 0.6796], ["O", 0.6026, 0.241, 0.8265], ["Hf", 0.882, 0.9714, 0.7138], ["Hf", 0.2313, 0.2727, 0.5976], ["O", 0.9535, 0.8112, 0.7089], ["O", 0.4369, 0.9028, 0.76], ["O", 0.1139, 0.4721, 0.6766], ["O", 0.1386, 0.1189, 0.5973], ["Hf", 0.03, 0.7542, 0.5371], ["O", 0.5643, 0.1446, 0.5013], ["O", 0.5112, 0.798, 0.6149], ["Hf", 0.5859, 0.3762, 0.623], ["Hf", 0.2427, 0.5828, 0.6898], ["Hf", 0.1186, 0.5652, 0.9029], ["O", 0.3481, 0.858, 0.9741], ["O", 0.9828, 0.0394, 0.7578], ["O", 0.6938, 0.5722, 0.9438]]}, "structure_after_r2scan": {"lattice_angstrom": [[11.81, 0.0, 0.0], [0.0, 11.81, 0.0], [0.0, 0.0, 31.292]], "sites_fractional": [["In", 0.998, 0.0026, 0.4839], ["In", 0.2891, 0.2916, 0.4743], ["In", 0.0261, 0.5272, 0.4707], ["In", 0.2575, 0.7638, 0.4613], ["In", 0.4888, 0.9926, 0.472], ["In", 0.7144, 0.2369, 0.4731], ["In", 0.516, 0.524, 0.4773], ["In", 0.749, 0.7325, 0.4808], ["P", 0.1335, 0.3783, 0.4285], ["P", 0.3748, 0.1322, 0.4262], ["P", 0.1206, 0.8958, 0.4244], ["P", 0.3825, 0.6234, 0.4234], ["P", 0.6192, 0.3817, 0.4256], ["P", 0.8648, 0.1202, 0.431], ["P", 0.6327, 0.8718, 0.4298], ["P", 0.8784, 0.63, 0.4253], ["In", 0.9951, 0.2456, 0.3816], ["In", 0.2525, 0.008, 0.377], ["In", 0.0034, 0.7563, 0.3785], ["In", 0.2535, 0.5008, 0.3771], ["In", 0.5026, 0.2519, 0.3775], ["In", 0.7498, 0.9982, 0.3792], ["In", 0.5061, 0.755, 0.3785], ["In", 0.7524, 0.5013, 0.3789], ["P", 0.125, 0.125, 0.3302], ["P", 0.375, 0.375, 0.3302], ["P", 0.125, 0.625, 0.3302], ["P", 0.375, 0.875, 0.3302], ["P", 0.625, 0.125, 0.3302], ["P", 0.875, 0.375, 0.3302], ["P", 0.625, 0.625, 0.3302], ["P", 0.875, 0.875, 0.3302], ["In", 0.0, 0.0, 0.2831], ["In", 0.25, 0.25, 0.2831], ["In", 0.0, 0.5, 0.2831], ["In", 0.25, 0.75, 0.2831], ["In", 0.5, 0.0, 0.2831], ["In", 0.75, 0.25, 0.2831], ["In", 0.5, 0.5, 0.2831], ["In", 0.75, 0.75, 0.2831], ["P", 0.125, 0.375, 0.2359], ["P", 0.375, 0.125, 0.2359], ["P", 0.125, 0.875, 0.2359], ["P", 0.375, 0.625, 0.2359], ["P", 0.625, 0.375, 0.2359], ["P", 0.875, 0.125, 0.2359], ["P", 0.625, 0.875, 0.2359], ["P", 0.875, 0.625, 0.2359], ["In", 0.0, 0.25, 0.1887], ["In", 0.25, 0.0, 0.1887], ["In", 0.0, 0.75, 0.1887], ["In", 0.25, 0.5, 0.1887], ["In", 0.5, 0.25, 0.1887], ["In", 0.75, 0.0, 0.1887], ["In", 0.5, 0.75, 0.1887], ["In", 0.75, 0.5, 0.1887], ["P", 0.125, 0.125, 0.1415], ["P", 0.375, 0.375, 0.1415], ["P", 0.125, 0.625, 0.1415], ["P", 0.375, 0.875, 0.1415], ["P", 0.625, 0.125, 0.1415], ["P", 0.875, 0.375, 0.1415], ["P", 0.625, 0.625, 0.1415], ["P", 0.875, 0.875, 0.1415], ["In", 0.9944, 0.0054, 0.0936], ["In", 0.2518, 0.2478, 0.094], ["In", 0.0043, 0.4987, 0.0918], ["In", 0.245, 0.752, 0.0948], ["In", 0.5078, 0.992, 0.0942], ["In", 0.7475, 0.2513, 0.0918], ["In", 0.5005, 0.4996, 0.0928], ["In", 0.7516, 0.7457, 0.0938], ["P", 0.1348, 0.3718, 0.0442], ["P", 0.3913, 0.1275, 0.0479], ["P", 0.1222, 0.8825, 0.0464], ["P", 0.3605, 0.6171, 0.0492], ["P", 0.6245, 0.3757, 0.0408], ["P", 0.8638, 0.1172, 0.0415], ["P", 0.6174, 0.8558, 0.0456], ["P", 0.8805, 0.6314, 0.0437], ["In", 0.9897, 0.2597, 0.0021], ["In", 0.2702, 0.9967, 0.0053], ["In", 0.9896, 0.7779, 0.9951], ["In", 0.295, 0.4633, 0.9925], ["In", 0.5231, 0.2242, 0.9914], ["In", 0.7425, 0.9715, 0.9953], ["In", 0.4684, 0.7423, 0.9964], ["In", 0.7581, 0.5063, 0.9955], ["O", 0.4463, 0.5565, 0.9671], ["O", 0.9709, 0.5888, 0.7776], ["Hf", 0.8879, 0.7351, 0.7591], ["Hf", 0.6404, 0.8555, 0.6513], ["Hf", 0.7875, 0.4924, 0.5442], ["O", 0.3911, 0.4184, 0.5067], ["O", 0.1109, 0.6797, 0.488], ["Hf", 0.0162, 0.1486, 0.6384], ["O", 0.4039, 0.5121, 0.8079], ["Hf", 0.803, 0.8215, 0.5717], ["Hf", 0.3377, 0.909, 0.8202], ["O", 0.3983, 0.069, 0.8181], ["O", 0.352, 0.4616, 0.7028], ["O", 0.3814, 0.9633, 0.6673], ["Hf", 0.3181, 0.1975, 0.915], ["O", 0.7845, 0.288, 0.8755], ["O", 0.1545, 0.3576, 0.7679], ["O", 0.4068, 0.8295, 0.4898], ["O", 0.1872, 0.6886, 0.6444], ["Hf", 0.3528, 0.613, 0.8617], ["O", 0.4019, 0.8981, 0.8823], ["Hf", 0.9169, 0.3349, 0.9128], ["Hf", 0.2927, 0.9824, 0.7252], ["O", 0.967, 0.8237, 0.5959], ["O", 0.8039, 0.1276, 0.8136], ["O", 0.1879, 0.9268, 0.8588], ["Hf", 0.127, 0.6759, 0.806], ["O", 0.6971, 0.4488, 0.8135], ["Hf", 0.0573, 0.8106, 0.6529], ["O", 0.449, 0.6294, 0.5401], ["O", 0.1658, 0.5904, 0.7493], ["O", 0.5887, 0.3254, 0.9338], ["O", 0.2907, 0.7337, 0.8173], ["O", 0.389, 0.4583, 0.8873], ["O", 0.6571, 0.5118, 0.6581], ["O", 0.821, 0.1187, 0.679], ["O", 0.58, 0.1851, 0.5994], ["O", 0.887, 0.1648, 0.5962], ["O", 0.1982, 0.5345, 0.8432], ["O", 0.0519, 0.7087, 0.863], ["O", 0.1781, 0.9066, 0.619], ["Hf", 0.4622, 0.1138, 0.6542], ["O", 0.9214, 0.9349, 0.855], ["Hf", 0.9516, 0.2749, 0.5474], ["O", 0.9754, 0.6453, 0.6521], ["O", 0.2037, 0.8603, 0.6959], ["O", 0.8563, 0.8671, 0.959], ["Hf", 0.73, 0.1234, 0.6235], ["O", 0.3629, 0.297, 0.9637], ["O", 0.633, 0.8675, 0.867], ["Hf", 0.5035, 0.1433, 0.7828], ["O", 0.8577, 0.6697, 0.5382], ["O", 0.3238, 0.8294, 0.5758], ["Hf", 0.8135, 0.5896, 0.6615], ["O", 0.6838, 0.0575, 0.8863], ["O", 0.8842, 0.451, 0.6977], ["O", 0.0853, 0.1384, 0.8164], ["O", 0.8123, 0.7218, 0.8815], ["Hf", 0.7551, 0.9786, 0.8317], ["O", 0.0804, 0.6279, 0.571], ["O", 0.5765, 0.8134, 0.9447], ["O", 0.5353, 0.6168, 0.8723], ["O", 0.9882, 0.6646, 0.9424], ["O", 0.0201, 0.2266, 0.938], ["Hf", 0.3826, 0.4881, 0.5693], ["O", 0.3869, 0.2895, 0.7763], ["O", 0.7478, 0.9564, 0.605], ["O", 0.9979, 0.2379, 0.6945], ["Hf", 0.5452, 0.9628, 0.9111], ["O", 0.0183, 0.1643, 0.5118], ["O", 0.895, 0.872, 0.5147], ["Hf", 0.3417, 0.2923, 0.7114], ["O", 0.3579, 0.1148, 0.6025], ["O", 0.7819, 0.8505, 0.7848], ["Hf", 0.0253, 0.4629, 0.7384], ["Hf", 0.4763, 0.794, 0.5481], ["O", 0.0872, 0.8626, 0.9385], ["Hf", 0.6578, 0.7175, 0.8995], ["Hf", 0.5269, 0.4832, 0.9221], ["Hf", 0.2445, 0.8682, 0.9178], ["O", 0.5564, 0.5138, 0.7373], ["O", 0.1275, 0.9145, 0.5288], ["O", 0.6437, 0.4384, 0.5712], ["Hf", 0.5152, 0.588, 0.685], ["O", 0.1785, 0.4892, 0.9476], ["O", 0.211, 0.141, 0.7293], ["Hf", 0.0491, 0.5152, 0.6137], ["O", 0.5776, 0.752, 0.6982], ["Hf", 0.6299, 0.2145, 0.8865], ["Hf", 0.9458, 0.8068, 0.9015], ["Hf", 0.8225, 0.29, 0.702], ["Hf", 0.2846, 0.3825, 0.8164], ["O", 0.2511, 0.2584, 0.6585], ["Hf", 0.4619, 0.1715, 0.5501], ["O", 0.7242, 0.292, 0.6486], ["O", 0.2681, 0.2722, 0.8618], ["O", 0.2599, 0.6958, 0.9061], ["O", 0.0342, 0.8085, 0.7875], ["O", 0.6162, 0.0048, 0.7873], ["Hf", 0.5702, 0.5469, 0.7967], ["O", 0.5925, 0.7125, 0.791], ["O", 0.057, 0.3203, 0.5994], ["O", 0.8742, 0.4949, 0.6035], ["O", 0.7912, 0.6555, 0.7188], ["O", 0.7491, 0.7355, 0.6267], ["O", 0.4293, 0.0046, 0.5386], ["O", 0.4711, 0.135, 0.9024], ["O", 0.4231, 0.3268, 0.5852], ["Hf", 0.2413, 0.9848, 0.5691], ["O", 0.2103, 0.9503, 0.78], ["O", 0.866, 0.3827, 0.9701], ["Hf", 0.0627, 0.973, 0.8161], ["O", 0.7908, 0.3107, 0.5279], ["O", 0.4296, 0.1221, 0.7215], ["Hf", 0.772, 0.2957, 0.8036], ["O", 0.6514, 0.8074, 0.5374], ["O", 0.6049, 0.0311, 0.6567], ["O", 0.9944, 0.4553, 0.8848], ["O", 0.6822, 0.5678, 0.4988], ["O", 0.6032, 0.0634, 0.9659], ["O", 0.9957, 0.9913, 0.6606], ["O", 0.9597, 0.4408, 0.5239], ["O", 0.7241, 0.9079, 0.7076], ["O", 0.2284, 0.4506, 0.5896], ["Hf", 0.3216, 0.8143, 0.6424], ["O", 0.9248, 0.3226, 0.7671], ["O", 0.4801, 0.2824, 0.6716], ["Hf", 0.6042, 0.8474, 0.7553], ["O", 0.707, 0.2645, 0.746], ["Hf", 0.0697, 0.1954, 0.7585], ["O", 0.2578, 0.053, 0.9397], ["O", 0.4611, 0.5141, 0.6263], ["O", 0.2908, 0.2075, 0.5334], ["O", 0.3741, 0.687, 0.6834], ["O", 0.5944, 0.2386, 0.8259], ["Hf", 0.8829, 0.9779, 0.7099], ["Hf", 0.2378, 0.27, 0.5969], ["O", 0.9509, 0.8201, 0.7076], ["O", 0.4256, 0.8954, 0.7598], ["O", 0.1081, 0.4768, 0.6786], ["O", 0.1395, 0.1188, 0.5961], ["Hf", 0.0322, 0.7596, 0.538], ["O", 0.5736, 0.1554, 0.5016], ["O", 0.5041, 0.8089, 0.6165], ["Hf", 0.5808, 0.3761, 0.6243], ["Hf", 0.2388, 0.5827, 0.6936], ["Hf", 0.0971, 0.5747, 0.9063], ["O", 0.3466, 0.8593, 0.9723], ["O", 0.978, 0.0389, 0.7561], ["O", 0.6735, 0.5743, 0.9402]]}, "definitions": "The barrier for holes is the channel's valence edge less the insulator's, and that for electrons is the insulator's conduction edge less the channel's. By our own rule, the glass's valence edge passes over one filled level for every 20 anions, which in oxides usually puts it 0.2 to 0.7 eV under the highest, and with nitrogen can put it further. Its conduction edge passes over up to as many empty levels that are spread over fewer than ten atoms.", "run_times": ["r²SCAN and HSE06 on the channel's crystal in our DFT code (8 atoms): 28 s on 16 vCPUs (AMD EPYC).", "melt, quench and vibrations of the glass with PET-MAD, 6 runs (99 atoms): 858 to 1,550 s each on 4 vCPUs (AMD EPYC, Intel Xeon).", "r²SCAN relaxation of the glass in our DFT code, 6 runs (99 atoms): 121 to 575 s each on 16 vCPUs (AMD EPYC, Intel Xeon).", "levels of the glass in our DFT code, once with HSE06 and twice with dielectric-dependent PBE0, 6 runs (99 atoms): 457 to 883 s each on 16 vCPUs (AMD EPYC, Intel Xeon).", "melt and quench of the insulator on the channel with PET-MAD, 4 runs (238 atoms): 680 to 1,491 s each on 16 vCPUs (AMD EPYC, Intel Xeon).", "r²SCAN dynamics of the stack in our DFT code, 156 runs (238 atoms): 1,011 to 8,502 s each on 16 vCPUs (AMD EPYC, Intel Xeon).", "r²SCAN relaxation of the stack in our DFT code, 8 runs (238 atoms): 224 to 556 s each on 16 vCPUs (AMD EPYC, Intel Xeon)."]}